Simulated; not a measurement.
{"series": "Binding of C₂H₃N₃, to give Ga(III) with n × 1,2,4-triazole, at a net charge of +3", "what_changes": "the number of ligands, n", "about": "These values are gathered from the members' own records, and the series may have further members that aren't given here. A pair of members is compared in the methods that have both. The methods disagree on it if two put it in opposite orders, each by more than any stated margin, and it's otherwise too close to tell if one is within that margin. Signs are counted likewise. A percentage is null where the mean size is within the margin. Agreement between methods doesn't show that they're right.", "quantities": [{"quantity": "log₁₀ K of binding, with 12 outer waters", "methods_and_checks": ["Single points in def2-TZVPD and SMD water, with any CCSD(T) in a local approximation (DLPNO) and near its basis limit, on B3LYP-D4's structures and vibrations of the lowest forms that a learned potential proposed, at 25 °C. Any CCSD(T) has ωB97M-V's outer waters. All methods share their arrangements, which scatter by about 6 kJ/mol a solute, so small differences between members may be chance. Against 553 binding constants that were measured, or follow from measured constants, ωB97M-V's values with 12 outer waters were 2.5 powers of ten off on average (50% of their mean size), with a mean error of +1.8. The other methods' average misses were: PBE0-D3(BJ) 3.3, r²SCAN-D4 2.9, CCSD(T) 2.5 (on 131). Between like-charged cases that differ only in the ion or the ligand, the 2741 changes were off by 67% of their measured mean size, and 92% of the 1754 of a power of ten or more had the right sign. Within one oxidation state, the 2708 changes were off by 67% of their measured mean size, and 92% of the 1736 of a power of ten or more had the right sign. The check of ωB97M-V, whose marks were 2 powers of ten, 50% and 85%, was missed."], "members": [{"member": "n = 1", "note": "[Ga(H₂O)₆]³⁺ + C₂H₃N₃ ⇌ [Ga(C₂H₃N₃)(H₂O)₅]³⁺ + H₂O.", "ωB97M-V": 3.7, "PBE0-D3(BJ)": 3.7, "r²SCAN-D4": 3.4, "CCSD(T)": 4.2}, {"member": "n = 2", "note": "[Ga(C₂H₃N₃)(H₂O)₅]³⁺ + C₂H₃N₃ ⇌ [Ga(C₂H₃N₃)₂(H₂O)₄]³⁺ + H₂O. Its record lists a doubt.", "ωB97M-V": -2.4, "PBE0-D3(BJ)": -1.8, "r²SCAN-D4": -2.6}], "agreement": {"margin": 0.5, "all methods": {"on_each_member's_sign": {"agree": 2, "disagree": 0}, "on_each_pair's_order": {"agree": 1, "disagree": 0}}, "PBE0-D3(BJ) against ωB97M-V": {"on_each_member's_sign": {"agree": 2, "disagree": 0}, "on_each_pair's_order": {"agree": 1, "disagree": 0}, "mean_difference": 0.3, "mean_absolute_difference_as_percent_of_the_mean_size": 9.8, "mean_absolute_difference_in_changes_between_members_as_percent_of_their_mean_size": 9.8}, "r²SCAN-D4 against ωB97M-V": {"on_each_member's_sign": {"agree": 2, "disagree": 0}, "on_each_pair's_order": {"agree": 1, "disagree": 0}, "mean_difference": -0.25, "mean_absolute_difference_as_percent_of_the_mean_size": 8.2, "mean_absolute_difference_in_changes_between_members_as_percent_of_their_mean_size": 1.6}}}, {"quantity": "log₁₀ K of binding, with no outer waters", "methods_and_checks": ["Single points in def2-TZVPD and SMD water, with any CCSD(T) in a local approximation (DLPNO) and near its basis limit, on B3LYP-D4's structures and vibrations of the lowest forms that a learned potential proposed, at 25 °C. Each species' form was chosen by ωB97M-V, allowing for outer waters, and so needn't be its lowest without them, or in another method. Against 553 binding constants that were measured, or follow from measured constants, ωB97M-V's values with no outer waters were 9.3 powers of ten off on average (185% of their mean size), with a mean error of +9.3. The other methods' average misses were: PBE0-D3(BJ) 10.0, r²SCAN-D4 10.1, LC-ωPBE-D3(BJ) 10.4, CCSD(T) 9.1 (on 188). Between like-charged cases that differ only in the ion or the ligand, the 2741 changes were off by 121% of their measured mean size, and 93% of the 1754 of a power of ten or more had the right sign. Within one oxidation state, the 2708 changes were off by 120% of their measured mean size, and 93% of the 1736 of a power of ten or more had the right sign. The check of ωB97M-V, whose marks were 2 powers of ten, 50% and 85%, was missed."], "members": [{"member": "n = 1", "note": "[Ga(H₂O)₆]³⁺ + C₂H₃N₃ ⇌ [Ga(C₂H₃N₃)(H₂O)₅]³⁺ + H₂O.", "ωB97M-V": 2.3, "PBE0-D3(BJ)": 2.7, "r²SCAN-D4": 1.7, "LC-ωPBE-D3(BJ)": 3.5, "CCSD(T)": 2.8}, {"member": "n = 2", "note": "[Ga(C₂H₃N₃)(H₂O)₅]³⁺ + C₂H₃N₃ ⇌ [Ga(C₂H₃N₃)₂(H₂O)₄]³⁺ + H₂O. Its record lists a doubt.", "ωB97M-V": 2.7, "PBE0-D3(BJ)": 3.4, "r²SCAN-D4": 2.8, "LC-ωPBE-D3(BJ)": 3.8}], "agreement": {"margin": 0.5, "all methods": {"on_each_member's_sign": {"agree": 2, "disagree": 0}, "on_each_pair's_order": {"agree": 0, "disagree": 0, "too_close_to_tell": 1}}, "PBE0-D3(BJ) against ωB97M-V": {"on_each_member's_sign": {"agree": 2, "disagree": 0}, "on_each_pair's_order": {"agree": 0, "disagree": 0, "too_close_to_tell": 1}, "mean_difference": 0.55, "mean_absolute_difference_as_percent_of_the_mean_size": 22.0, "mean_absolute_difference_in_changes_between_members_as_percent_of_their_mean_size": null}, "r²SCAN-D4 against ωB97M-V": {"on_each_member's_sign": {"agree": 2, "disagree": 0}, "on_each_pair's_order": {"agree": 0, "disagree": 0, "too_close_to_tell": 1}, "mean_difference": -0.25, "mean_absolute_difference_as_percent_of_the_mean_size": 14.0, "mean_absolute_difference_in_changes_between_members_as_percent_of_their_mean_size": null}, "LC-ωPBE-D3(BJ) against ωB97M-V": {"on_each_member's_sign": {"agree": 2, "disagree": 0}, "on_each_pair's_order": {"agree": 0, "disagree": 0, "too_close_to_tell": 1}, "mean_difference": 1.15, "mean_absolute_difference_as_percent_of_the_mean_size": 46.0, "mean_absolute_difference_in_changes_between_members_as_percent_of_their_mean_size": null}}}, {"quantity": "the product's shortest bond from the centre to that ligand, in Å", "methods_and_checks": ["B3LYP-D4 in C-PCM water, with no outer waters. Each species' form was chosen by ωB97M-V, allowing for outer waters, and so needn't be its lowest without them, or in another method."], "members": [{"member": "n = 1", "note": "In [Ga(C₂H₃N₃)(H₂O)₅]³⁺.", "B3LYP-D4": 1.998}, {"member": "n = 2", "note": "In [Ga(C₂H₃N₃)₂(H₂O)₄]³⁺.", "B3LYP-D4": 2.02}]}]}